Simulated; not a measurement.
{"material": "Cd on AlGaSb₂(001)", "family": "semiconductors under one contact", "design": {"semiconductor": "AlGaSb2", "face": "(001)", "contact": "Cd"}, "name": "Cd on AlGaSb₂(001)", "semiconductor": "AlGaSb2", "semiconductor_face": "(001)", "contact": "Cd", "contact_structure": "hcp", "contact_space_group": "P6_3/mmc", "spin": "none, so any magnetic order is left out", "terminating_element": null, "segregated_element": null, "method": "Periodic cells of alternating semiconductor and contact, each with two interfaces and its own orientation of the contact, which takes the strain. The learned potential PET-MAD chose each cell's endings and arrangement. Our DFT code then relaxed all but the semiconductor's middle in r²SCAN (PAW, 480 eV). A barrier joins r²SCAN's Fermi level to the bulk's HSE06 band edges through the electrostatic potential in that middle, with spin–orbit coupling in the valence edge. It and the interface energy are means of the cell's two interfaces. The interface energy is against the bulk semiconductor and the strained contact, whose strain energy is the learned potential's, at the chemical potentials given, which are in the middle of any range that is left free, and against the pure element for any added atoms. That with no reservoir has each cell at the potentials that favour it least, of those that the two crystals allow with the difference between the two mixed elements held as given. A relaxation has settled once its forces are under 0.12 eV/Å and the next step promises under 0.03 eV, or once they are under 0.35 eV/Å and two steps have gained under 0.03 eV.", "check_against_measurements": {"summary": "The calculated electron barriers were compared with 84 published values, for cleanly laid metals and a few silicides on 16 semiconductors, and their difference between two semiconductors under one contact was 0.42 eV off (root mean square), or 0.38 eV without two partly finished cases. Diamond, SiC, GaN and ZnO were then set aside, as their barriers had been 0.6 to 1.2 eV off in separate checks of changing the contact, and on the other eleven it was 0.30 eV off, against 0.58 eV for predicting none, with barriers that were 0.16 eV too low on average, and nearly 0.4 eV on ZnS, ZnTe and CdTe. The difference between two contacts on one III–V crystal was worse than predicting none, and so was that between two nitrides or other such compounds on Si or Ge. On Ge, counting a later comparison, six of the seven contacts that were calculated under 0.35 eV measure 0.49 to 0.60. The ordered alloys, InAs, GaSb, AlSb, AlP, BP, BAs, BeTe, CdSe, the polar faces of CdS, compound contacts on any of these but Si and Ge, hole barriers, interface energies and the effect of changing the face are unchecked.", "properties": {"electron barrier": {"bar": "missed, with an error in a change of 0.42 eV, against a bar of 0.40 and 1.50 for predicting no change, once two partly finished cases are counted", "least_change_taken_as_resolved": "0.45 eV"}}, "failed": {"a barrier's change between two contacts on one III–V crystal": "an error in a change of 0.22 eV, against a bar of 0.40 and 0.17 for predicting no change", "a barrier's change between two nitrides or other such compounds on Si or Ge": "an error in a change of 0.36 eV, against a bar of 0.40 and 0.26 for predicting no change"}}, "notes": ["every interface is clean and at 0 K; the search lets the outer 3 to 4 Å of each crystal mix, which for a reactive metal can take up most or all of the contact, as that may be only 11 Å thick", "the search is short and can miss the lowest arrangement, and the barriers have no image lowering or band bending", "the k-mesh is shifted to leave out the zone's centre, so states at a band's very edge aren't sampled; a negative barrier means that the Fermi level lies in the band, and its size is rough", "VASP supplied the band edges' small steps from the k-mesh to the true extrema, and the spin–orbit shift", "the two mixed elements' chemical potentials differ as the energies of formation of AlSb and GaSb do, or as nearly as the contact allows", "AlGaSb₂ is an ordered crystal, which stands for the alloy with equal parts", "a parent compound's calculated gap is 0.2 to 0.4 eV too narrow, so this crystal's is probably narrower than the real alloy's"], "caution": "Some of these results are doubtful; see the notes after them.", "electron_barrier_eV": 0.66, "hole_barrier_eV": 0.18, "hse06_band_gap_eV": 0.85, "interface_energy_J_per_m2": 0.44, "interface_energy_with_no_reservoir_J_per_m2": 0.53, "values_are": "means over the cells", "cells_without_a_result": 0, "barrier_standard_error_eV": 0.07, "barrier_standard_error_is": "from the 0.14 eV by which such a contact's cells usually scatter", "chemical_potentials_against_the_elements_eV": {"Al": -0.3, "Ga": -0.23, "Sb": -0.23, "Cd": 0.0}, "cells": [{"contact_face": "(0001)", "contact_strains_percent": [1.8, -2.0], "area_angstrom2": 114.0, "formula": "Al24Cd58Ga24Sb54", "electron_barrier_eV": 0.7, "hole_barrier_eV": 0.15, "interface_energy_J_per_m2": 0.42, "rough_electron_barriers_at_the_semiconductors_upper_and_lower_faces_from_the_field_in_its_middle_eV": [0.64, 0.76], "k_mesh": [4, 2, 1], "largest_force_eV_per_angstrom": 0.048, "relaxation_settled": true, "thickest_mixed_layer_angstrom": 0.0, "contact_atoms": 58, "contact_atoms_over_3.6_angstrom_from_the_semiconductors": 43, "structure_from_the_learned_potential": {"lattice_angstrom": [[-8.716, 0.0, 0.0], [-4.358, -13.075, 0.0], [0.37, 4.175, 38.603]], "species": ["Cd", "Cd", "Cd", "Cd", "Cd", "Cd", "Cd", "Cd", "Cd", "Cd", "Cd", "Cd", "Cd", "Cd", "Cd", "Cd", "Cd", "Cd", "Cd", "Cd", "Cd", "Sb", "Sb", "Sb", "Sb", "Sb", "Sb", "Al", "Al", "Al", "Al", "Al", "Al", "Sb", "Sb", "Sb", "Sb", "Sb", "Sb", "Ga", "Ga", "Ga", "Ga", "Ga", "Ga", "Sb", "Sb", "Sb", "Sb", "Sb", "Sb", "Al", "Al", "Al", "Al", "Al", "Al", "Sb", "Sb", "Sb", "Sb", "Sb", "Sb", "Ga", "Ga", "Ga", "Ga", "Ga", "Ga", "Sb", "Sb", "Sb", "Sb", "Sb", "Sb", "Al", "Al", "Al", "Al", "Al", "Al", "Sb", "Sb", "Sb", "Sb", "Sb", "Sb", "Ga", "Ga", "Ga", "Ga", "Ga", "Ga", "Sb", "Sb", "Sb", "Sb", "Sb", "Sb", "Al", "Al", "Al", "Al", "Al", "Al", "Sb", "Sb", "Sb", "Sb", "Sb", "Sb", "Ga", "Ga", "Ga", "Ga", "Ga", "Ga", "Sb", "Sb", "Sb", "Sb", "Sb", "Sb", "Cd", "Cd", "Cd", "Cd", "Cd", "Cd", "Cd", "Cd", "Cd", "Cd", "Cd", "Cd", "Cd", "Cd", "Cd", "Cd", "Cd", "Cd", "Cd", "Cd", "Cd", "Cd", "Cd", "Cd", "Cd", "Cd", "Cd", "Cd", "Cd", "Cd", "Cd", "Cd", "Cd", "Cd", "Cd", "Cd", "Cd"], "cartesian_positions_angstrom": [[-8.559, -8.273, -16.842], [-4.196, -0.464, -16.9], [-8.563, -3.003, -16.594], [-4.198, -5.721, -16.616], [-5.707, -8.294, -16.485], [-1.338, -0.459, -16.474], [-11.423, -8.283, -16.313], [-4.211, -10.906, -16.305], [-7.058, -0.47, -16.275], [-5.668, -3.037, -16.365], [-10.031, -5.701, -16.341], [-7.089, -5.711, -16.224], [-2.731, -3.034, -16.253], [-10.028, -10.904, -16.169], [-7.111, -10.913, -16.087], [-8.723, -9.02, -14.034], [-8.716, -12.73, -14.058], [-8.682, -4.479, -13.981], [-4.338, -4.207, -13.983], [-4.364, -8.939, -13.921], [-4.36, -12.826, -13.901], [-6.582, -13.057, -12.314], [-6.574, -8.726, -12.306], [-10.866, -8.732, -12.299], [-2.154, -4.362, -12.311], [-6.512, -4.348, -12.295], [-10.848, -13.051, -12.306], [-2.178, -2.177, -10.802], [-2.177, -6.54, -10.793], [-6.535, -6.536, -10.792], [-6.53, -2.164, -10.792], [-6.553, -10.893, -10.77], [-10.889, -10.893, -10.761], [-8.715, -6.534, -9.234], [-4.352, -2.18, -9.235], [-8.716, -2.164, -9.242], [-4.356, -6.549, -9.235], [-8.718, -10.894, -9.204], [-4.365, -10.898, -9.228], [-8.717, -8.709, -7.694], [-8.717, -4.35, -7.706], [-4.359, -8.723, -7.698], [-4.359, -4.363, -7.704], [-4.358, -0.005, -7.694], [-0.001, 0.004, -7.697], [-10.896, -8.716, -6.152], [-2.179, -4.358, -6.152], [-6.537, -8.716, -6.152], [-6.537, -4.358, -6.152], [-6.537, 0.0, -6.152], [-2.179, 0.0, -6.152], [-10.896, -10.896, -4.608], [-2.179, -6.537, -4.608], [-6.537, -10.896, -4.608], [-6.537, -6.537, -4.608], [-6.537, -2.179, -4.608], [-2.179, -2.179, -4.608], [-8.716, -10.896, -3.064], [-8.716, -6.537, -3.064], [-4.358, -10.896, -3.064], [-4.358, -6.537, -3.064], [-4.358, -2.179, -3.064], [-8.716, -2.179, -3.064], [-8.716, -8.716, -1.532], [-8.716, -4.358, -1.532], [-4.358, -8.716, -1.532], [-4.358, -4.358, -1.532], [-4.358, 0.0, -1.532], [0.0, 0.0, -1.532], [-10.896, -8.716, 0.0], [-2.179, -4.358, 0.0], [-6.537, -8.716, 0.0], [-6.537, -4.358, 0.0], [-6.537, 0.0, 0.0], [-2.179, 0.0, 0.0], [-10.896, -10.896, 1.544], [-2.179, -6.537, 1.544], [-6.537, -10.896, 1.544], [-6.537, -6.537, 1.544], [-6.537, -2.179, 1.544], [-2.179, -2.179, 1.544], [-8.716, -10.896, 3.088], [-8.716, -6.537, 3.088], [-4.358, -10.896, 3.088], [-4.358, -6.537, 3.088], [-4.358, -2.179, 3.088], [-8.716, -2.179, 3.088], [-8.716, -8.716, 4.62], [-8.716, -4.358, 4.62], [-4.358, -8.716, 4.62], [-4.358, -4.358, 4.62], [-4.358, 0.0, 4.62], [0.0, 0.0, 4.62], [-10.896, -8.716, 6.152], [-2.179, -4.358, 6.152], [-6.537, -8.716, 6.152], [-6.537, -4.358, 6.152], [-6.537, 0.0, 6.152], [-2.179, 0.0, 6.152], [-10.905, -10.897, 7.677], [-2.178, -6.528, 7.692], [-6.544, -10.896, 7.691], [-6.543, -6.534, 7.703], [-6.534, -2.188, 7.695], [-2.185, -2.182, 7.704], [-8.738, -10.908, 9.212], [-4.357, -10.902, 9.222], [-8.708, -2.22, 9.238], [-4.35, -6.5, 9.238], [-4.367, -2.226, 9.251], [-8.728, -6.501, 9.244], [-8.755, -8.71, 10.725], [-4.366, -8.694, 10.732], [-0.007, -0.03, 10.742], [-4.388, -0.026, 10.743], [-8.692, -4.356, 10.868], [-4.334, -4.372, 10.877], [-6.565, -8.696, 12.211], [-2.198, -0.034, 12.235], [-10.918, -13.046, 12.36], [-10.918, -8.753, 12.353], [-2.146, -4.408, 12.414], [-6.511, -4.324, 12.412], [-3.776, -10.903, 13.783], [-9.517, -10.887, 13.793], [-6.648, -10.89, 13.86], [-6.639, -6.605, 13.965], [-2.208, -2.137, 13.984], [-10.718, -6.603, 14.11], [-6.482, -2.128, 14.11], [-8.312, -5.659, 16.164], [-3.935, -3.131, 16.176], [-8.17, -0.495, 16.305], [-3.818, -8.3, 16.328], [-8.165, -10.939, 16.364], [-9.632, -8.324, 16.422], [-5.216, -10.939, 16.421], [-5.258, -0.475, 16.424], [-5.304, -5.713, 16.503], [-2.362, -0.451, 16.476], [-6.727, -8.317, 16.474], [-9.666, -3.084, 16.518], [-11.067, -10.965, 16.635], [-2.452, -5.657, 16.845], [-6.791, -3.159, 16.802], [-11.073, -12.785, 19.448], [-5.289, -12.752, 19.338], [-8.209, -2.236, 19.35], [-8.183, -12.744, 19.284], [-2.396, -2.3, 19.238], [-9.651, -4.92, 19.311], [-5.266, -2.301, 19.279], [-3.841, -4.937, 19.474], [-11.099, -7.567, 19.549], [-6.728, -4.966, 19.251], [-5.29, -7.539, 19.45], [-3.836, -10.14, 19.269], [-8.206, -7.477, 19.234], [-6.724, -10.147, 19.118], [-9.651, -10.149, 19.196]]}, "structure_relaxed_in_r2scan": {"lattice_angstrom": [[-8.716, 0.0, 0.0], [-4.358, -13.075, 0.0], [0.263, 4.066, 38.444]], "species": ["Cd", "Cd", "Cd", "Cd", "Cd", "Cd", "Cd", "Cd", "Cd", "Cd", "Cd", "Cd", "Cd", "Cd", "Cd", "Cd", "Cd", "Cd", "Cd", "Cd", "Cd", "Sb", "Sb", "Sb", "Sb", "Sb", "Sb", "Al", "Al", "Al", "Al", "Al", "Al", "Sb", "Sb", "Sb", "Sb", "Sb", "Sb", "Ga", "Ga", "Ga", "Ga", "Ga", "Ga", "Sb", "Sb", "Sb", "Sb", "Sb", "Sb", "Al", "Al", "Al", "Al", "Al", "Al", "Sb", "Sb", "Sb", "Sb", "Sb", "Sb", "Ga", "Ga", "Ga", "Ga", "Ga", "Ga", "Sb", "Sb", "Sb", "Sb", "Sb", "Sb", "Al", "Al", "Al", "Al", "Al", "Al", "Sb", "Sb", "Sb", "Sb", "Sb", "Sb", "Ga", "Ga", "Ga", "Ga", "Ga", "Ga", "Sb", "Sb", "Sb", "Sb", "Sb", "Sb", "Al", "Al", "Al", "Al", "Al", "Al", "Sb", "Sb", "Sb", "Sb", "Sb", "Sb", "Ga", "Ga", "Ga", "Ga", "Ga", "Ga", "Sb", "Sb", "Sb", "Sb", "Sb", "Sb", "Cd", "Cd", "Cd", "Cd", "Cd", "Cd", "Cd", "Cd", "Cd", "Cd", "Cd", "Cd", "Cd", "Cd", "Cd", "Cd", "Cd", "Cd", "Cd", "Cd", "Cd", "Cd", "Cd", "Cd", "Cd", "Cd", "Cd", "Cd", "Cd", "Cd", "Cd", "Cd", "Cd", "Cd", "Cd", "Cd", "Cd"], "cartesian_positions_angstrom": [[-8.47, -8.236, -16.716], [-4.111, -0.516, -16.745], [-8.461, -2.974, -16.539], [-4.084, -5.798, -16.447], [-5.589, -8.278, -16.335], [-1.229, -0.48, -16.37], [-11.255, -8.232, -15.666], [-4.102, -10.909, -16.254], [-6.908, -0.521, -15.818], [-5.569, -3.082, -16.412], [-9.947, -5.712, -16.495], [-6.995, -5.702, -16.249], [-2.619, -3.069, -16.128], [-9.953, -10.885, -16.355], [-7.011, -10.903, -16.067], [-8.775, -9.289, -13.994], [-8.733, -12.452, -14.029], [-8.69, -4.655, -14.04], [-4.353, -4.184, -13.953], [-4.475, -9.325, -13.788], [-4.426, -12.588, -13.809], [-6.647, -13.066, -12.313], [-6.663, -8.73, -12.298], [-10.923, -8.713, -12.323], [-2.136, -4.355, -12.355], [-6.545, -4.345, -12.336], [-10.855, -13.067, -12.341], [-2.171, -2.188, -10.799], [-2.201, -6.518, -10.796], [-6.539, -6.524, -10.795], [-6.543, -2.178, -10.792], [-6.584, -10.899, -10.75], [-10.916, -10.896, -10.775], [-8.727, -6.529, -9.244], [-4.355, -2.189, -9.242], [-8.716, -2.16, -9.233], [-4.366, -6.545, -9.232], [-8.75, -10.898, -9.197], [-4.379, -10.898, -9.227], [-8.72, -8.706, -7.691], [-8.718, -4.353, -7.7], [-4.358, -8.723, -7.692], [-4.36, -4.363, -7.695], [-4.362, -0.012, -7.69], [-0.0, 0.009, -7.688], [-10.896, -8.716, -6.152], [-2.179, -4.358, -6.152], [-6.537, -8.716, -6.152], [-6.537, -4.358, -6.152], [-6.537, 0.0, -6.152], [-2.179, 0.0, -6.152], [-10.896, -10.896, -4.608], [-2.179, -6.537, -4.608], [-6.537, -10.896, -4.608], [-6.537, -6.537, -4.608], [-6.537, -2.179, -4.608], [-2.179, -2.179, -4.608], [-8.716, -10.896, -3.064], [-8.716, -6.537, -3.064], [-4.358, -10.896, -3.064], [-4.358, -6.537, -3.064], [-4.358, -2.179, -3.064], [-8.716, -2.179, -3.064], [-8.716, -8.716, -1.532], [-8.716, -4.358, -1.532], [-4.358, -8.716, -1.532], [-4.358, -4.358, -1.532], [-4.358, 0.0, -1.532], [0.0, 0.0, -1.532], [-10.896, -8.716, 0.0], [-2.179, -4.358, 0.0], [-6.537, -8.716, 0.0], [-6.537, -4.358, 0.0], [-6.537, 0.0, 0.0], [-2.179, 0.0, 0.0], [-10.896, -10.896, 1.544], [-2.179, -6.537, 1.544], [-6.537, -10.896, 1.544], [-6.537, -6.537, 1.544], [-6.537, -2.179, 1.544], [-2.179, -2.179, 1.544], [-8.716, -10.896, 3.088], [-8.716, -6.537, 3.088], [-4.358, -10.896, 3.088], [-4.358, -6.537, 3.088], [-4.358, -2.179, 3.088], [-8.716, -2.179, 3.088], [-8.716, -8.716, 4.62], [-8.716, -4.358, 4.62], [-4.358, -8.716, 4.62], [-4.358, -4.358, 4.62], [-4.358, 0.0, 4.62], [0.0, 0.0, 4.62], [-10.896, -8.716, 6.152], [-2.179, -4.358, 6.152], [-6.537, -8.716, 6.152], [-6.537, -4.358, 6.152], [-6.537, 0.0, 6.152], [-2.179, 0.0, 6.152], [-10.895, -10.895, 7.697], [-2.159, -6.527, 7.701], [-6.524, -10.895, 7.71], [-6.538, -6.534, 7.709], [-6.517, -2.19, 7.701], [-2.176, -2.182, 7.707], [-8.718, -10.897, 9.241], [-4.339, -10.89, 9.276], [-8.697, -2.205, 9.242], [-4.34, -6.511, 9.24], [-4.349, -2.228, 9.268], [-8.711, -6.493, 9.273], [-8.741, -8.704, 10.76], [-4.351, -8.673, 10.776], [0.016, -0.033, 10.766], [-4.375, -0.02, 10.754], [-8.686, -4.322, 10.862], [-4.319, -4.395, 10.86], [-6.55, -8.653, 12.271], [-2.18, -0.052, 12.263], [-10.888, -13.083, 12.381], [-10.897, -8.708, 12.389], [-2.134, -4.432, 12.402], [-6.49, -4.293, 12.391], [-3.797, -10.897, 13.697], [-9.482, -10.895, 13.659], [-6.648, -10.888, 13.869], [-6.7, -6.524, 13.99], [-2.273, -2.18, 13.976], [-10.405, -6.589, 14.116], [-6.115, -2.138, 14.104], [-8.369, -5.639, 16.181], [-3.998, -3.138, 16.079], [-8.224, -0.488, 16.56], [-3.882, -8.279, 16.5], [-8.251, -10.896, 16.317], [-9.702, -8.286, 16.517], [-5.249, -10.92, 16.418], [-5.327, -0.446, 16.425], [-5.374, -5.715, 16.612], [-2.417, -0.43, 16.355], [-6.791, -8.317, 16.391], [-9.74, -3.06, 16.551], [-11.119, -10.937, 16.574], [-2.556, -5.647, 16.789], [-6.879, -3.15, 16.751], [-11.103, -12.825, 19.376], [-5.34, -12.788, 19.282], [-8.234, -2.303, 19.32], [-8.208, -12.793, 19.056], [-2.433, -2.342, 19.229], [-9.681, -4.956, 19.206], [-5.285, -2.339, 19.231], [-3.845, -4.967, 19.495], [-11.133, -7.595, 19.536], [-6.748, -4.987, 19.22], [-5.317, -7.563, 19.478], [-3.865, -10.176, 19.178], [-8.22, -7.528, 19.175], [-6.752, -10.185, 19.114], [-9.676, -10.192, 19.156]]}}, {"contact_face": "(0001)", "contact_strains_percent": [3.9, 0.0], "area_angstrom2": 95.0, "formula": "Al20Cd59Ga20Sb45", "electron_barrier_eV": 0.68, "hole_barrier_eV": 0.17, "interface_energy_J_per_m2": 0.42, "rough_electron_barriers_at_the_semiconductors_upper_and_lower_faces_from_the_field_in_its_middle_eV": [0.61, 0.75], "k_mesh": [4, 2, 1], "largest_force_eV_per_angstrom": 0.055, "relaxation_settled": true, "thickest_mixed_layer_angstrom": 0.0, "contact_atoms": 59, "contact_atoms_over_3.6_angstrom_from_the_semiconductors": 48, "structure_from_the_learned_potential": {"lattice_angstrom": [[4.358, 4.358, 0.0], [-13.075, 8.716, 0.0], [4.929, 0.147, 40.977]], "species": ["Cd", "Cd", "Cd", "Cd", "Cd", "Cd", "Cd", "Cd", "Cd", "Cd", "Cd", "Cd", "Cd", "Cd", "Cd", "Cd", "Cd", "Sb", "Sb", "Sb", "Sb", "Sb", "Al", "Al", "Al", "Al", "Al", "Sb", "Sb", "Sb", "Sb", "Sb", "Ga", "Ga", "Ga", "Ga", "Ga", "Sb", "Sb", "Sb", "Sb", "Sb", "Al", "Al", "Al", "Al", "Al", "Sb", "Sb", "Sb", "Sb", "Sb", "Ga", "Ga", "Ga", "Ga", "Ga", "Sb", "Sb", "Sb", "Sb", "Sb", "Al", "Al", "Al", "Al", "Al", "Sb", "Sb", "Sb", "Sb", "Sb", "Ga", "Ga", "Ga", "Ga", "Ga", "Sb", "Sb", "Sb", "Sb", "Sb", "Al", "Al", "Al", "Al", "Al", "Sb", "Sb", "Sb", "Sb", "Sb", "Ga", "Ga", "Ga", "Ga", "Ga", "Sb", "Sb", "Sb", "Sb", "Sb", "Cd", "Cd", "Cd", "Cd", "Cd", "Cd", "Cd", "Cd", "Cd", "Cd", "Cd", "Cd", "Cd", "Cd", "Cd", "Cd", "Cd", "Cd", "Cd", "Cd", "Cd", "Cd", "Cd", "Cd", "Cd", "Cd", "Cd", "Cd", "Cd", "Cd", "Cd", "Cd", "Cd", "Cd", "Cd", "Cd", "Cd", "Cd", "Cd", "Cd", "Cd", "Cd"], "cartesian_positions_angstrom": [[-4.602, 3.793, -16.748], [3.305, 4.631, -16.676], [-3.101, 8.883, -16.613], [0.433, 5.301, -16.604], [-8.176, 7.412, -16.434], [-8.945, 10.548, -16.276], [-6.097, 9.686, -16.292], [-11.011, 8.252, -16.2], [-1.784, 3.074, -16.202], [1.195, 2.38, -16.114], [-5.346, 6.694, -16.138], [-2.399, 6.038, -16.154], [-8.673, 12.964, -14.036], [-4.376, 8.691, -14.021], [-8.734, 8.772, -13.921], [-4.303, 4.707, -14.023], [-0.019, 4.087, -13.964], [2.206, 4.355, -12.353], [-6.516, 4.384, -12.374], [-6.521, 8.722, -12.28], [-2.182, 4.37, -12.28], [-10.92, 8.718, -12.247], [-2.202, 2.166, -10.8], [-2.145, 6.578, -10.809], [2.173, 2.21, -10.778], [-6.541, 6.525, -10.791], [-6.531, 10.89, -10.752], [-4.342, 6.54, -9.256], [-0.016, 2.186, -9.24], [0.002, 6.54, -9.223], [-8.723, 10.891, -9.22], [-8.705, 6.535, -9.215], [-8.717, 8.715, -7.691], [-4.354, 4.369, -7.703], [-4.358, 8.705, -7.7], [-0.001, 0.005, -7.701], [-0.004, 4.355, -7.696], [-10.896, 8.716, -6.152], [-6.537, 4.358, -6.152], [-6.537, 8.716, -6.152], [2.179, 4.358, -6.152], [-2.179, 4.358, -6.152], [-6.537, 10.896, -4.608], [-2.179, 6.537, -4.608], [-6.537, 6.537, -4.608], [-10.896, 10.896, -4.608], [-2.179, 2.179, -4.608], [-8.716, 6.537, -3.064], [0.0, 6.537, -3.064], [-4.358, 6.537, -3.064], [-8.716, 10.896, -3.064], [0.0, 2.179, -3.064], [-8.716, 8.716, -1.532], [-4.358, 4.358, -1.532], [-4.358, 8.716, -1.532], [0.0, 0.0, -1.532], [0.0, 4.358, -1.532], [-10.896, 8.716, 0.0], [-6.537, 4.358, 0.0], [-6.537, 8.716, 0.0], [2.179, 4.358, 0.0], [-2.179, 4.358, 0.0], [-6.537, 10.896, 1.544], [-2.179, 6.537, 1.544], [-6.537, 6.537, 1.544], [-10.896, 10.896, 1.544], [-2.179, 2.179, 1.544], [-8.716, 6.537, 3.088], [0.0, 6.537, 3.088], [-4.358, 6.537, 3.088], [-8.716, 10.896, 3.088], [0.0, 2.179, 3.088], [-8.716, 8.716, 4.62], [-4.358, 4.358, 4.62], [-4.358, 8.716, 4.62], [0.0, 0.0, 4.62], [0.0, 4.358, 4.62], [-10.896, 8.716, 6.152], [-6.537, 4.358, 6.152], [-6.537, 8.716, 6.152], [2.179, 4.358, 6.152], [-2.179, 4.358, 6.152], [-6.533, 10.893, 7.691], [-2.185, 6.537, 7.701], [-6.541, 6.534, 7.693], [-10.906, 10.896, 7.692], [-2.188, 2.183, 7.689], [-8.719, 10.886, 9.214], [-8.712, 6.515, 9.238], [-0.017, 2.185, 9.23], [0.0, 6.544, 9.245], [-4.369, 6.526, 9.246], [4.348, 4.352, 10.753], [-8.705, 8.705, 10.762], [-4.392, 8.696, 10.798], [0.027, 4.364, 10.781], [-4.362, 4.356, 10.809], [-10.899, 8.726, 12.246], [2.206, 4.338, 12.314], [-6.572, 8.702, 12.338], [-2.212, 8.644, 12.399], [-2.149, 4.434, 12.383], [-0.681, 6.579, 13.892], [-3.682, 6.481, 13.918], [-6.686, 10.939, 13.951], [-2.041, 2.183, 13.968], [-10.783, 10.856, 13.986], [-6.68, 6.522, 14.03], [-0.641, 0.715, 16.141], [-10.873, 8.685, 16.216], [-8.71, 10.848, 16.226], [-8.049, 7.94, 16.278], [-4.353, 4.341, 16.355], [0.743, 5.758, 16.354], [-5.083, 7.242, 16.444], [-7.291, 4.986, 16.472], [-1.399, 3.648, 16.452], [-5.803, 10.073, 16.578], [-2.156, 6.504, 16.677], [1.48, 2.93, 16.644], [-6.814, 6.804, 19.146], [-3.93, 6.067, 19.199], [-4.626, 8.977, 19.252], [-1.728, 8.275, 19.236], [-3.186, 3.161, 19.041], [-0.252, 2.387, 19.116], [-10.39, 10.387, 19.159], [-0.973, 5.332, 19.236], [1.959, 4.65, 19.096], [-8.24, 12.578, 18.928], [-9.708, 7.504, 19.119], [-7.547, 9.688, 19.092], [-7.964, 7.952, 21.804], [-5.073, 7.254, 21.924], [-5.806, 10.137, 22.011], [-7.25, 5.095, 21.974], [-4.364, 4.322, 21.858], [-1.456, 3.555, 21.729], [1.485, 2.848, 21.708], [-2.162, 6.53, 21.874], [0.752, 5.816, 21.851], [-0.744, 0.648, 21.817], [-10.917, 8.628, 21.762], [-8.678, 10.873, 21.843]]}, "structure_relaxed_in_r2scan": {"lattice_angstrom": [[4.358, 4.358, 0.0], [-13.075, 8.716, 0.0], [4.873, 0.179, 40.836]], "species": ["Cd", "Cd", "Cd", "Cd", "Cd", "Cd", "Cd", "Cd", "Cd", "Cd", "Cd", "Cd", "Cd", "Cd", "Cd", "Cd", "Cd", "Sb", "Sb", "Sb", "Sb", "Sb", "Al", "Al", "Al", "Al", "Al", "Sb", "Sb", "Sb", "Sb", "Sb", "Ga", "Ga", "Ga", "Ga", "Ga", "Sb", "Sb", "Sb", "Sb", "Sb", "Al", "Al", "Al", "Al", "Al", "Sb", "Sb", "Sb", "Sb", "Sb", "Ga", "Ga", "Ga", "Ga", "Ga", "Sb", "Sb", "Sb", "Sb", "Sb", "Al", "Al", "Al", "Al", "Al", "Sb", "Sb", "Sb", "Sb", "Sb", "Ga", "Ga", "Ga", "Ga", "Ga", "Sb", "Sb", "Sb", "Sb", "Sb", "Al", "Al", "Al", "Al", "Al", "Sb", "Sb", "Sb", "Sb", "Sb", "Ga", "Ga", "Ga", "Ga", "Ga", "Sb", "Sb", "Sb", "Sb", "Sb", "Cd", "Cd", "Cd", "Cd", "Cd", "Cd", "Cd", "Cd", "Cd", "Cd", "Cd", "Cd", "Cd", "Cd", "Cd", "Cd", "Cd", "Cd", "Cd", "Cd", "Cd", "Cd", "Cd", "Cd", "Cd", "Cd", "Cd", "Cd", "Cd", "Cd", "Cd", "Cd", "Cd", "Cd", "Cd", "Cd", "Cd", "Cd", "Cd", "Cd", "Cd", "Cd"], "cartesian_positions_angstrom": [[-4.617, 3.729, -16.632], [3.307, 4.629, -16.655], [-3.062, 8.884, -16.515], [0.454, 5.267, -16.572], [-8.191, 7.384, -16.386], [-8.94, 10.542, -16.3], [-6.091, 9.685, -16.221], [-10.987, 8.253, -16.088], [-1.784, 3.084, -16.2], [1.2, 2.364, -16.108], [-5.337, 6.727, -16.15], [-2.373, 6.015, -16.062], [-8.692, 12.926, -14.028], [-4.395, 8.652, -13.965], [-8.716, 8.85, -13.903], [-4.323, 4.941, -13.976], [-0.031, 4.001, -13.939], [2.199, 4.343, -12.369], [-6.51, 4.382, -12.38], [-6.532, 8.711, -12.265], [-2.203, 4.364, -12.312], [-10.929, 8.712, -12.281], [-2.221, 2.162, -10.804], [-2.131, 6.564, -10.808], [2.17, 2.201, -10.783], [-6.554, 6.508, -10.773], [-6.527, 10.895, -10.75], [-4.338, 6.542, -9.26], [-0.024, 2.185, -9.25], [0.001, 6.537, -9.211], [-8.725, 10.892, -9.225], [-8.712, 6.54, -9.203], [-8.716, 8.723, -7.683], [-4.351, 4.375, -7.698], [-4.358, 8.704, -7.694], [-0.002, 0.007, -7.7], [-0.006, 4.348, -7.691], [-10.896, 8.716, -6.152], [-6.537, 4.358, -6.152], [-6.537, 8.716, -6.152], [2.179, 4.358, -6.152], [-2.179, 4.358, -6.152], [-6.537, 10.896, -4.608], [-2.179, 6.537, -4.608], [-6.537, 6.537, -4.608], [-10.896, 10.896, -4.608], [-2.179, 2.179, -4.608], [-8.716, 6.537, -3.064], [0.0, 6.537, -3.064], [-4.358, 6.537, -3.064], [-8.716, 10.896, -3.064], [0.0, 2.179, -3.064], [-8.716, 8.716, -1.532], [-4.358, 4.358, -1.532], [-4.358, 8.716, -1.532], [0.0, 0.0, -1.532], [0.0, 4.358, -1.532], [-10.896, 8.716, 0.0], [-6.537, 4.358, 0.0], [-6.537, 8.716, 0.0], [2.179, 4.358, 0.0], [-2.179, 4.358, 0.0], [-6.537, 10.896, 1.544], [-2.179, 6.537, 1.544], [-6.537, 6.537, 1.544], [-10.896, 10.896, 1.544], [-2.179, 2.179, 1.544], [-8.716, 6.537, 3.088], [0.0, 6.537, 3.088], [-4.358, 6.537, 3.088], [-8.716, 10.896, 3.088], [0.0, 2.179, 3.088], [-8.716, 8.716, 4.62], [-4.358, 4.358, 4.62], [-4.358, 8.716, 4.62], [0.0, 0.0, 4.62], [0.0, 4.358, 4.62], [-10.896, 8.716, 6.152], [-6.537, 4.358, 6.152], [-6.537, 8.716, 6.152], [2.179, 4.358, 6.152], [-2.179, 4.358, 6.152], [-6.53, 10.893, 7.7], [-2.176, 6.537, 7.71], [-6.537, 6.532, 7.702], [-10.891, 10.896, 7.699], [-2.178, 2.184, 7.698], [-8.708, 10.887, 9.239], [-8.709, 6.517, 9.257], [0.0, 2.182, 9.243], [0.01, 6.542, 9.262], [-4.362, 6.53, 9.262], [4.35, 4.356, 10.764], [-8.694, 8.703, 10.773], [-4.376, 8.699, 10.813], [0.034, 4.357, 10.791], [-4.359, 4.359, 10.822], [-10.889, 8.724, 12.255], [2.218, 4.357, 12.342], [-6.562, 8.69, 12.364], [-2.202, 8.648, 12.426], [-2.133, 4.427, 12.39], [-0.637, 6.557, 13.818], [-3.737, 6.485, 13.812], [-6.71, 10.936, 13.949], [-2.05, 2.202, 14.002], [-10.745, 10.85, 13.975], [-6.669, 6.515, 14.062], [-0.691, 0.7, 16.145], [-10.87, 8.673, 16.184], [-8.702, 10.846, 16.256], [-7.988, 7.941, 16.337], [-4.364, 4.339, 16.392], [0.702, 5.758, 16.356], [-5.012, 7.249, 16.43], [-7.26, 4.994, 16.516], [-1.425, 3.651, 16.501], [-5.749, 10.083, 16.584], [-2.149, 6.507, 16.686], [1.433, 2.914, 16.62], [-6.809, 6.798, 19.132], [-3.934, 6.07, 19.148], [-4.639, 8.993, 19.261], [-1.727, 8.263, 19.238], [-3.185, 3.161, 19.016], [-0.265, 2.392, 19.1], [-10.416, 10.404, 19.11], [-0.964, 5.348, 19.241], [1.941, 4.649, 19.058], [-8.267, 12.6, 18.886], [-9.723, 7.504, 19.097], [-7.568, 9.685, 19.027], [-7.98, 7.949, 21.758], [-5.08, 7.243, 21.868], [-5.821, 10.129, 21.983], [-7.251, 5.096, 21.95], [-4.361, 4.336, 21.81], [-1.473, 3.555, 21.706], [1.466, 2.873, 21.659], [-2.159, 6.533, 21.849], [0.738, 5.824, 21.855], [-0.757, 0.661, 21.778], [-10.945, 8.633, 21.707], [-8.694, 10.883, 21.773]]}}, {"contact_face": "(10-10)", "contact_strains_percent": [6.7, 3.9], "area_angstrom2": 38.0, "formula": "Al8Cd20Ga8Sb18", "electron_barrier_eV": 0.71, "hole_barrier_eV": 0.14, "interface_energy_J_per_m2": 0.48, "k_mesh": [4, 4, 1], "largest_force_eV_per_angstrom": 0.036, "relaxation_settled": true, "thickest_mixed_layer_angstrom": 0.0, "contact_atoms": 20, "contact_atoms_over_3.6_angstrom_from_the_semiconductors": 16, "structure_from_the_learned_potential": {"lattice_angstrom": [[4.358, 4.358, 0.0], [-4.358, 4.358, 0.0], [2.546, -1.849, 39.437]], "species": ["Cd", "Cd", "Cd", "Cd", "Sb", "Sb", "Al", "Al", "Sb", "Sb", "Ga", "Ga", "Sb", "Sb", "Al", "Al", "Sb", "Sb", "Ga", "Ga", "Sb", "Sb", "Al", "Al", "Sb", "Sb", "Ga", "Ga", "Sb", "Sb", "Al", "Al", "Sb", "Sb", "Ga", "Ga", "Sb", "Sb", "Cd", "Cd", "Cd", "Cd", "Cd", "Cd", "Cd", "Cd", "Cd", "Cd", "Cd", "Cd", "Cd", "Cd", "Cd", "Cd"], "cartesian_positions_angstrom": [[-0.594, 6.687, -16.043], [2.072, 5.013, -15.986], [-0.011, 4.387, -14.055], [0.014, 0.044, -14.033], [2.179, 4.362, -12.31], [-2.167, 4.354, -12.305], [-2.177, 6.538, -10.793], [2.179, 6.536, -10.785], [0.003, 2.18, -9.233], [-0.001, 6.543, -9.228], [0.0, 0.004, -7.696], [-0.002, 4.36, -7.699], [2.179, 4.358, -6.152], [-2.179, 4.358, -6.152], [2.179, 2.179, -4.608], [2.179, 6.537, -4.608], [0.0, 6.537, -3.064], [0.0, 2.179, -3.064], [0.0, 0.0, -1.532], [0.0, 4.358, -1.532], [2.179, 4.358, 0.0], [-2.179, 4.358, 0.0], [2.179, 2.179, 1.544], [2.179, 6.537, 1.544], [0.0, 6.537, 3.088], [0.0, 2.179, 3.088], [0.0, 0.0, 4.62], [0.0, 4.358, 4.62], [2.179, 4.358, 6.152], [-2.179, 4.358, 6.152], [2.17, 2.18, 7.693], [2.177, 6.536, 7.696], [-0.008, 6.532, 9.227], [-0.002, 2.176, 9.239], [0.007, 4.358, 10.788], [0.006, 8.706, 10.792], [-2.169, 4.353, 12.311], [2.182, 4.362, 12.311], [-2.18, 2.192, 14.039], [2.128, 2.172, 14.021], [-0.122, 7.079, 15.998], [1.595, 4.46, 15.987], [0.077, 1.619, 16.009], [-1.649, 4.271, 16.117], [2.157, 3.118, 18.483], [0.037, 5.379, 18.485], [-1.146, 2.258, 18.565], [-3.501, 4.286, 18.45], [0.442, 3.798, 20.946], [-1.899, 5.784, 20.816], [-2.808, 2.547, 20.934], [-0.688, 0.335, 20.923], [-1.261, 4.631, 23.404], [0.454, 1.995, 23.309]]}, "structure_relaxed_in_r2scan": {"lattice_angstrom": [[4.358, 4.358, 0.0], [-4.358, 4.358, 0.0], [2.539, -1.898, 39.722]], "species": ["Cd", "Cd", "Cd", "Cd", "Sb", "Sb", "Al", "Al", "Sb", "Sb", "Ga", "Ga", "Sb", "Sb", "Al", "Al", "Sb", "Sb", "Ga", "Ga", "Sb", "Sb", "Al", "Al", "Sb", "Sb", "Ga", "Ga", "Sb", "Sb", "Al", "Al", "Sb", "Sb", "Ga", "Ga", "Sb", "Sb", "Cd", "Cd", "Cd", "Cd", "Cd", "Cd", "Cd", "Cd", "Cd", "Cd", "Cd", "Cd", "Cd", "Cd", "Cd", "Cd"], "cartesian_positions_angstrom": [[-0.449, 6.675, -16.113], [2.144, 4.954, -16.118], [-0.016, 4.347, -14.117], [0.011, 0.054, -14.1], [2.168, 4.363, -12.262], [-2.176, 4.362, -12.262], [-2.185, 6.542, -10.75], [2.163, 6.54, -10.749], [-0.009, 2.179, -9.195], [-0.01, 6.542, -9.186], [-0.001, 0.004, -7.677], [-0.001, 4.358, -7.68], [2.179, 4.358, -6.152], [-2.179, 4.358, -6.152], [2.179, 2.179, -4.608], [2.179, 6.537, -4.608], [0.0, 6.537, -3.064], [0.0, 2.179, -3.064], [0.0, 0.0, -1.532], [0.0, 4.358, -1.532], [2.179, 4.358, 0.0], [-2.179, 4.358, 0.0], [2.179, 2.179, 1.544], [2.179, 6.537, 1.544], [0.0, 6.537, 3.088], [0.0, 2.179, 3.088], [0.0, 0.0, 4.62], [0.0, 4.358, 4.62], [2.179, 4.358, 6.152], [-2.179, 4.358, 6.152], [2.179, 2.18, 7.672], [2.184, 6.538, 7.675], [0.001, 6.545, 9.185], [0.005, 2.186, 9.193], [0.002, 4.372, 10.732], [0.001, 8.721, 10.732], [-2.176, 4.345, 12.225], [2.181, 4.356, 12.219], [-2.157, 2.178, 14.066], [2.15, 2.165, 14.053], [-0.102, 7.005, 16.023], [1.607, 4.393, 16.064], [0.055, 1.635, 16.092], [-1.667, 4.219, 16.227], [2.178, 3.186, 18.728], [-0.002, 5.422, 18.578], [-0.842, 2.477, 18.778], [-3.668, 4.164, 18.471], [0.569, 3.991, 21.127], [-2.115, 5.488, 20.81], [-2.897, 2.515, 20.88], [-0.72, 0.379, 21.025], [-1.282, 4.599, 23.516], [0.531, 2.002, 23.375]]}}, {"contact_face": "(0001)", "contact_strains_percent": [6.0, -5.9], "area_angstrom2": 114.0, "formula": "Al24Cd72Ga24Sb54", "electron_barrier_eV": 0.56, "hole_barrier_eV": 0.28, "interface_energy_J_per_m2": 0.44, "k_mesh": [4, 2, 1], "largest_force_eV_per_angstrom": 0.034, "relaxation_settled": true, "thickest_mixed_layer_angstrom": 0.0, "contact_atoms": 72, "contact_atoms_over_3.6_angstrom_from_the_semiconductors": 55, "structure_from_the_learned_potential": {"lattice_angstrom": [[8.716, 0.0, 0.0], [0.0, 13.075, 0.0], [-1.288, 0.284, 41.105]], "species": ["Cd", "Cd", "Cd", "Cd", "Cd", "Cd", "Cd", "Cd", "Cd", "Cd", "Cd", "Cd", "Cd", "Cd", "Cd", "Cd", "Cd", "Cd", "Cd", "Cd", "Cd", "Sb", "Sb", "Sb", "Sb", "Sb", "Sb", "Al", "Al", "Al", "Al", "Al", "Al", "Sb", "Sb", "Sb", "Sb", "Sb", "Sb", "Ga", "Ga", "Ga", "Ga", "Ga", "Ga", "Sb", "Sb", "Sb", "Sb", "Sb", "Sb", "Al", "Al", "Al", "Al", "Al", "Al", "Sb", "Sb", "Sb", "Sb", "Sb", "Sb", "Ga", "Ga", "Ga", "Ga", "Ga", "Ga", "Sb", "Sb", "Sb", "Sb", "Sb", "Sb", "Al", "Al", "Al", "Al", "Al", "Al", "Sb", "Sb", "Sb", "Sb", "Sb", "Sb", "Ga", "Ga", "Ga", "Ga", "Ga", "Ga", "Sb", "Sb", "Sb", "Sb", "Sb", "Sb", "Al", "Al", "Al", "Al", "Al", "Al", "Sb", "Sb", "Sb", "Sb", "Sb", "Sb", "Ga", "Ga", "Ga", "Ga", "Ga", "Ga", "Sb", "Sb", "Sb", "Sb", "Sb", "Sb", "Cd", "Cd", "Cd", "Cd", "Cd", "Cd", "Cd", "Cd", "Cd", "Cd", "Cd", "Cd", "Cd", "Cd", "Cd", "Cd", "Cd", "Cd", "Cd", "Cd", "Cd", "Cd", "Cd", "Cd", "Cd", "Cd", "Cd", "Cd", "Cd", "Cd", "Cd", "Cd", "Cd", "Cd", "Cd", "Cd", "Cd", "Cd", "Cd", "Cd", "Cd", "Cd", "Cd", "Cd", "Cd", "Cd", "Cd", "Cd", "Cd", "Cd", "Cd"], "cartesian_positions_angstrom": [[8.108, 8.877, -16.705], [5.581, 4.197, -16.964], [7.577, 0.838, -16.608], [5.217, 8.945, -16.783], [4.647, 1.396, -16.545], [3.662, 11.54, -16.383], [1.028, 6.199, -15.989], [0.016, 3.523, -16.322], [2.257, 8.923, -16.068], [0.699, 11.47, -16.336], [1.807, 1.145, -16.129], [3.906, 6.385, -16.075], [6.517, 11.264, -15.538], [6.793, 6.407, -15.475], [2.96, 3.702, -15.284], [6.424, 2.623, -14.53], [4.41, -0.086, -13.984], [4.413, 8.647, -13.994], [8.645, 13.049, -13.937], [0.005, 8.29, -13.924], [8.612, 4.744, -13.41], [2.502, 4.341, -12.444], [6.01, 4.402, -12.301], [2.186, 13.072, -12.349], [2.208, 8.703, -12.313], [6.558, 8.784, -12.278], [6.516, 0.107, -12.182], [2.203, 2.206, -10.848], [2.271, 6.495, -10.842], [2.16, 10.903, -10.807], [6.509, 6.584, -10.775], [6.55, 10.942, -10.727], [6.496, 2.317, -10.693], [0.038, 6.502, -9.307], [0.027, 2.219, -9.258], [4.339, 10.892, -9.237], [0.015, 10.898, -9.21], [4.314, 2.161, -9.187], [4.367, 6.536, -9.19], [0.003, 0.028, -7.707], [8.722, 4.37, -7.7], [8.72, 8.678, -7.72], [4.351, -0.02, -7.682], [4.352, 4.345, -7.68], [4.355, 8.726, -7.685], [6.537, 13.075, -6.152], [6.537, 4.358, -6.152], [6.537, 8.716, -6.152], [2.179, 0.0, -6.152], [2.179, 4.358, -6.152], [2.179, 8.716, -6.152], [6.537, 10.896, -4.608], [6.537, 2.179, -4.608], [6.537, 6.537, -4.608], [2.179, 10.896, -4.608], [2.179, 2.179, -4.608], [2.179, 6.537, -4.608], [0.0, 10.896, -3.064], [8.716, 2.179, -3.064], [8.716, 6.537, -3.064], [4.358, 10.896, -3.064], [4.358, 2.179, -3.064], [4.358, 6.537, -3.064], [0.0, 0.0, -1.532], [8.716, 4.358, -1.532], [8.716, 8.716, -1.532], [4.358, 0.0, -1.532], [4.358, 4.358, -1.532], [4.358, 8.716, -1.532], [6.537, 13.075, 0.0], [6.537, 4.358, 0.0], [6.537, 8.716, 0.0], [2.179, 0.0, 0.0], [2.179, 4.358, 0.0], [2.179, 8.716, 0.0], [6.537, 10.896, 1.544], [6.537, 2.179, 1.544], [6.537, 6.537, 1.544], [2.179, 10.896, 1.544], [2.179, 2.179, 1.544], [2.179, 6.537, 1.544], [0.0, 10.896, 3.088], [8.716, 2.179, 3.088], [8.716, 6.537, 3.088], [4.358, 10.896, 3.088], [4.358, 2.179, 3.088], [4.358, 6.537, 3.088], [0.0, 0.0, 4.62], [8.716, 4.358, 4.62], [8.716, 8.716, 4.62], [4.358, 0.0, 4.62], [4.358, 4.358, 4.62], [4.358, 8.716, 4.62], [6.537, 13.075, 6.152], [6.537, 4.358, 6.152], [6.537, 8.716, 6.152], [2.179, 0.0, 6.152], [2.179, 4.358, 6.152], [2.179, 8.716, 6.152], [6.541, 10.896, 7.686], [6.528, 2.182, 7.69], [6.536, 6.533, 7.694], [2.162, 10.895, 7.687], [2.173, 2.182, 7.696], [2.179, 6.534, 7.697], [4.353, 10.889, 9.206], [4.362, 6.504, 9.237], [4.354, 2.183, 9.234], [8.704, 2.216, 9.235], [8.707, 10.905, 9.246], [-0.003, 6.495, 9.244], [4.369, 8.71, 10.737], [0.007, 8.688, 10.744], [4.343, 13.059, 10.751], [0.0, 0.044, 10.764], [4.364, 4.338, 10.828], [8.71, 4.349, 10.867], [2.194, 8.69, 12.288], [6.539, 8.698, 12.315], [2.175, 0.03, 12.305], [6.512, 0.011, 12.315], [2.198, 4.326, 12.368], [6.52, 4.335, 12.385], [7.376, 10.898, 13.879], [1.668, 10.905, 13.923], [6.525, 6.538, 14.092], [2.248, 6.543, 14.052], [6.55, 2.159, 14.128], [2.214, 2.142, 14.116], [4.438, 9.336, 14.479], [4.554, 12.478, 14.671], [0.075, 5.661, 16.019], [4.343, 6.978, 16.172], [0.107, 10.783, 16.402], [8.697, 2.818, 16.168], [6.014, 4.386, 16.16], [2.807, 4.344, 16.027], [1.649, 0.416, 16.45], [4.401, 1.803, 16.297], [7.27, 8.075, 16.543], [7.186, 0.317, 16.394], [1.601, 8.196, 16.452], [5.931, 10.637, 16.771], [3.02, 10.883, 16.684], [6.73, 9.16, 19.425], [7.64, 11.879, 19.115], [5.955, 1.419, 19.054], [7.212, 4.031, 19.153], [8.52, 6.573, 19.288], [0.912, 9.241, 19.307], [1.795, 11.952, 19.318], [8.855, 1.458, 19.094], [1.378, 4.032, 18.815], [2.676, 6.561, 18.883], [3.849, 9.145, 18.994], [4.715, 11.91, 19.196], [3.058, 1.414, 19.086], [4.318, 3.968, 18.713], [5.653, 6.567, 18.802], [5.5, 8.143, 21.944], [6.483, 10.938, 21.956], [4.782, 0.422, 22.02], [5.972, 3.041, 21.88], [7.115, 5.637, 22.367], [8.457, 8.134, 22.027], [0.695, 10.864, 22.068], [7.723, 0.438, 21.839], [8.879, 3.079, 21.926], [1.42, 5.591, 22.254], [2.607, 8.17, 21.852], [3.578, 10.916, 21.857], [1.865, 0.485, 22.14], [3.033, 3.074, 21.702], [4.294, 5.639, 21.367]]}, "structure_relaxed_in_r2scan": {"lattice_angstrom": [[8.716, 0.0, 0.0], [0.0, 13.075, 0.0], [-0.645, 0.61, 40.905]], "species": ["Cd", "Cd", "Cd", "Cd", "Cd", "Cd", "Cd", "Cd", "Cd", "Cd", "Cd", "Cd", "Cd", "Cd", "Cd", "Cd", "Cd", "Cd", "Cd", "Cd", "Cd", "Sb", "Sb", "Sb", "Sb", "Sb", "Sb", "Al", "Al", "Al", "Al", "Al", "Al", "Sb", "Sb", "Sb", "Sb", "Sb", "Sb", "Ga", "Ga", "Ga", "Ga", "Ga", "Ga", "Sb", "Sb", "Sb", "Sb", "Sb", "Sb", "Al", "Al", "Al", "Al", "Al", "Al", "Sb", "Sb", "Sb", "Sb", "Sb", "Sb", "Ga", "Ga", "Ga", "Ga", "Ga", "Ga", "Sb", "Sb", "Sb", "Sb", "Sb", "Sb", "Al", "Al", "Al", "Al", "Al", "Al", "Sb", "Sb", "Sb", "Sb", "Sb", "Sb", "Ga", "Ga", "Ga", "Ga", "Ga", "Ga", "Sb", "Sb", "Sb", "Sb", "Sb", "Sb", "Al", "Al", "Al", "Al", "Al", "Al", "Sb", "Sb", "Sb", "Sb", "Sb", "Sb", "Ga", "Ga", "Ga", "Ga", "Ga", "Ga", "Sb", "Sb", "Sb", "Sb", "Sb", "Sb", "Cd", "Cd", "Cd", "Cd", "Cd", "Cd", "Cd", "Cd", "Cd", "Cd", "Cd", "Cd", "Cd", "Cd", "Cd", "Cd", "Cd", "Cd", "Cd", "Cd", "Cd", "Cd", "Cd", "Cd", "Cd", "Cd", "Cd", "Cd", "Cd", "Cd", "Cd", "Cd", "Cd", "Cd", "Cd", "Cd", "Cd", "Cd", "Cd", "Cd", "Cd", "Cd", "Cd", "Cd", "Cd", "Cd", "Cd", "Cd", "Cd", "Cd", "Cd"], "cartesian_positions_angstrom": [[8.028, 8.922, -16.898], [5.588, 4.143, -16.686], [7.49, 0.682, -16.598], [5.135, 8.952, -16.965], [4.627, 1.404, -16.343], [3.676, 11.482, -16.3], [0.903, 6.125, -15.929], [0.048, 3.329, -16.09], [2.169, 8.889, -16.067], [0.703, 11.434, -16.347], [1.866, 1.051, -15.63], [3.829, 6.382, -15.941], [6.505, 11.03, -15.284], [6.674, 6.488, -15.234], [2.957, 3.719, -15.186], [6.522, 2.428, -14.343], [4.444, -0.248, -13.913], [4.434, 8.724, -14.063], [8.578, 12.793, -13.911], [0.038, 8.16, -13.974], [8.573, 4.768, -13.353], [2.469, 4.363, -12.41], [5.933, 4.439, -12.34], [2.156, 13.096, -12.362], [2.226, 8.735, -12.381], [6.598, 8.816, -12.352], [6.521, 0.13, -12.136], [2.174, 2.227, -10.827], [2.284, 6.546, -10.852], [2.147, 10.907, -10.827], [6.528, 6.611, -10.8], [6.552, 10.925, -10.716], [6.496, 2.39, -10.683], [0.052, 6.536, -9.309], [0.012, 2.234, -9.233], [4.326, 10.905, -9.243], [0.02, 10.908, -9.204], [4.305, 2.174, -9.188], [4.384, 6.564, -9.199], [0.001, 0.034, -7.698], [8.725, 4.398, -7.696], [8.722, 8.696, -7.71], [4.354, -0.007, -7.68], [4.353, 4.366, -7.682], [4.355, 8.742, -7.682], [6.537, 13.075, -6.152], [6.537, 4.358, -6.152], [6.537, 8.716, -6.152], [2.179, 0.0, -6.152], [2.179, 4.358, -6.152], [2.179, 8.716, -6.152], [6.537, 10.896, -4.608], [6.537, 2.179, -4.608], [6.537, 6.537, -4.608], [2.179, 10.896, -4.608], [2.179, 2.179, -4.608], [2.179, 6.537, -4.608], [0.0, 10.896, -3.064], [8.716, 2.179, -3.064], [8.716, 6.537, -3.064], [4.358, 10.896, -3.064], [4.358, 2.179, -3.064], [4.358, 6.537, -3.064], [0.0, 0.0, -1.532], [8.716, 4.358, -1.532], [8.716, 8.716, -1.532], [4.358, 0.0, -1.532], [4.358, 4.358, -1.532], [4.358, 8.716, -1.532], [6.537, 13.075, 0.0], [6.537, 4.358, 0.0], [6.537, 8.716, 0.0], [2.179, 0.0, 0.0], [2.179, 4.358, 0.0], [2.179, 8.716, 0.0], [6.537, 10.896, 1.544], [6.537, 2.179, 1.544], [6.537, 6.537, 1.544], [2.179, 10.896, 1.544], [2.179, 2.179, 1.544], [2.179, 6.537, 1.544], [0.0, 10.896, 3.088], [8.716, 2.179, 3.088], [8.716, 6.537, 3.088], [4.358, 10.896, 3.088], [4.358, 2.179, 3.088], [4.358, 6.537, 3.088], [0.0, 0.0, 4.62], [8.716, 4.358, 4.62], [8.716, 8.716, 4.62], [4.358, 0.0, 4.62], [4.358, 4.358, 4.62], [4.358, 8.716, 4.62], [6.537, 13.075, 6.152], [6.537, 4.358, 6.152], [6.537, 8.716, 6.152], [2.179, 0.0, 6.152], [2.179, 4.358, 6.152], [2.179, 8.716, 6.152], [6.537, 10.896, 7.697], [6.53, 2.183, 7.703], [6.524, 6.534, 7.706], [2.17, 10.897, 7.697], [2.172, 2.183, 7.707], [2.181, 6.534, 7.707], [4.352, 10.898, 9.236], [4.351, 6.533, 9.27], [4.353, 2.171, 9.252], [8.704, 2.219, 9.259], [8.71, 10.914, 9.255], [-0.007, 6.512, 9.254], [4.342, 8.736, 10.787], [-0.012, 8.705, 10.747], [4.347, 13.06, 10.79], [-0.013, 0.036, 10.776], [4.345, 4.339, 10.801], [8.711, 4.368, 10.861], [2.148, 8.717, 12.327], [6.538, 8.76, 12.328], [2.164, -0.007, 12.322], [6.526, -0.012, 12.333], [2.203, 4.341, 12.366], [6.498, 4.375, 12.358], [7.238, 10.923, 14.01], [1.536, 10.918, 13.995], [6.408, 6.596, 14.032], [2.339, 6.562, 14.04], [6.63, 2.156, 14.043], [2.194, 2.119, 14.075], [4.341, 9.319, 14.489], [4.379, 12.384, 14.782], [0.053, 5.62, 15.833], [4.376, 6.954, 16.178], [0.051, 10.723, 16.481], [8.753, 2.764, 16.141], [6.092, 4.376, 15.919], [2.716, 4.345, 15.934], [1.75, 0.284, 16.365], [4.42, 1.873, 16.183], [7.283, 8.042, 16.465], [7.106, 0.276, 16.237], [1.545, 8.061, 16.531], [5.853, 10.534, 16.82], [2.927, 10.574, 16.876], [7.349, 9.151, 19.386], [7.426, 12.038, 18.902], [5.892, 1.561, 18.99], [7.322, 4.11, 19.162], [8.771, 6.611, 18.954], [1.528, 9.166, 19.534], [1.552, 12.095, 19.169], [8.806, 1.565, 18.879], [1.527, 4.103, 18.942], [2.962, 6.646, 18.831], [4.427, 9.198, 19.33], [4.445, 12.128, 18.895], [2.999, 1.574, 19.167], [4.421, 4.053, 18.389], [5.871, 6.618, 18.768], [5.901, 7.956, 21.898], [5.998, 10.974, 21.433], [4.605, 0.441, 22.023], [5.973, 3.002, 21.824], [7.32, 5.504, 22.433], [8.816, 7.926, 21.965], [0.197, 10.892, 21.715], [7.527, 0.431, 21.558], [8.894, 3.021, 21.886], [1.636, 5.488, 22.382], [2.974, 8.016, 21.938], [3.107, 11.009, 21.625], [1.637, 0.481, 22.287], [3.046, 3.023, 21.863], [4.451, 5.511, 21.284]]}}], "notes_on_the_results": {"notes": ["in cells 1, 2, 3 and 4 the two interfaces together are rich in the semiconductor's anions, as the search could choose among a face's endings and add atoms; a real contact with fewer to draw on could have another barrier", "the search could add or remove atoms at the chemical potentials given, as if from a reservoir, and the interface energy includes what that gained; had the two crystals been their only source, with pure elements left over or the alloy's proportions shifted, the same cells would give 0.53 J/m², or less if those elements reacted in turn", "in cells 3 and 4 the thin contact has sheared, changed its structure or lost its order, as most atoms in its middle have left its crystal's sites, and the interface energy includes what that gained", "along (001) this ordered alloy is a stack of pure planes, and the search tried only three of each face's four endings, so which parent compound's layer meets the contact, and a surplus of up to a plane, may come from that limit or from only a slight preference"]}, "run_times": ["structure search with the learned potential PET-MAD, 4 runs (54 to 174 atoms): 206 to 1,046 s each on 16 vCPUs (AMD EPYC, Intel Xeon).", "r²SCAN relaxation in our DFT code, 3 runs (54 to 160 atoms): 55 to 508 s each on 16 vCPUs (AMD EPYC).", "r²SCAN single point in our DFT code (160 atoms): 1,409 s on 60 vCPUs (Intel Xeon).", "r²SCAN single point in our DFT code, 2 runs (54 to 144 atoms): 49 to 199 s each on 16 vCPUs (AMD EPYC).", "r²SCAN relaxation in our DFT code (174 atoms): 1,713 s on 60 vCPUs (Intel Xeon).", "r²SCAN single point in our DFT code (174 atoms): 405 s on 60 vCPUs (Intel Xeon)."]}